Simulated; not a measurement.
{"formula": "CuAu5Al", "space_group": "Cmcm", "property": "Bader charges", "method": {"name": "r²SCAN, with Bader's analysis of the density", "program": "our DFT code", "known_error": "In our tests on over 100 crystals, our DFT code's and VASP's mean charges of an element differed by 0.01 e in the median, and by about 0.3 e at most, in perchlorates, where our DFT code's match a calculation with all the electrons."}, "notes": ["Sites are numbered by element in the order of the structure's list, and are given only where an element's atoms differ by 0.05 e or more.", "A Bader charge is not an oxidation state: in a salt it's usually smaller, and in an alloy it also counts how the atoms share the space.", "Our own script averages the atoms' charges, and gives any maximum of the density on a bond between two like atoms of a non-metal or metalloid to those atoms.", "Electrons between the atoms, as in an electride, count as an atom's unless the density has a maximum there.", "The values leave out spin–orbit coupling."], "structure": {"cell": {"a": 7.231, "b": 6.208, "c": 10.543}, "sites": [["Cu", "4c", 0, 0.3606, 0.25], ["Au", "4c", 0, 0.9475, 0.25], ["Au", "16h", 0.1984, 0.3634, 0.6106], ["Al", "4a", 0, 0, 0]], "relaxed_in": "r²SCAN", "starting_structure": "a calculated one from the Alexandria database"}, "values": {"mean_charges_e": {"Cu": 0.38, "Au": -0.48, "Al": 2.01}, "charges_of_unlike_sites_e": {"Au1": -0.58, "Au2": -0.45}, "mean_basin_volumes_Å3": {"Cu": 12.4, "Au": 19.9, "Al": 6.3}}, "ground_state": {"method": "r²SCAN", "program": "our DFT code", "energy_above_hull_meV_per_atom": 57, "magnetic_order": "none"}, "run_times": {"this_property": ["Our DFT code, r²SCAN single point with Bader charges (14 atoms, 384 k-points): 14 s on 16 vCPUs (AMD EPYC)."]}}